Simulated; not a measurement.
{"formula": "LaRuZn11", "space_group": "C2/m", "property": "electric field gradients and quadrupole couplings", "method": {"name": "r²SCAN", "program": "dft", "known_error": "In our tests on 74 crystals, 83 quadrupole couplings of various elements lay typically 10% from the measured ones, and within 25% four times in five, though small ones can be far off."}, "notes": ["The gradients are for atoms at rest. Vzz is the tensor's principal value of largest size. A coupling is the size of eQVzz/h, for the isotope's tabulated quadrupole moment Q (Stone, IAEA, INDC(NDS)-0833, 2021). A site's number counts its element's sites in the structure's order.", "At Ru, Zn1, Zn2, Zn3 and Zn4, a coarser mesh of k-points may change the gradient by up to a quarter, or by 0.04 × 10²¹ V/m² where it is small."], "caution": "Some of these results are doubtful; see the notes after them.", "structure": {"cell": {"a": 5.075, "b": 12.886, "c": 6.753, "beta": 111.69}, "sites": [["La", "2a", 0, 0, 0], ["Ru", "2c", 0, 0, 0.5], ["Zn", "2d", 0, 0.5, 0.5], ["Zn", "4e", 0.25, 0.25, 0], ["Zn", "8j", 0.118, 0.3841, 0.2293], ["Zn", "8j", 0.1586, 0.1752, 0.3607]], "relaxed_in": "r²SCAN", "starting_structure": "a calculated one from the Alexandria database"}, "values": {"sites": {"La": {"Vzz_1e21_V_per_m2": -13.3, "asymmetry": 0.71, "Vzz_axis": "towards a neighbouring Ru", "isotope": "139La", "quadrupole_coupling_size_MHz": 66.3, "highest_NQR_line_MHz": 13.4}, "Ru": {"Vzz_1e21_V_per_m2": 2.12, "asymmetry": 0.12, "isotope": "101Ru", "quadrupole_coupling_size_MHz": 23.6, "highest_NQR_line_MHz": 7.05}, "Zn1": {"Vzz_1e21_V_per_m2": -8.76, "asymmetry": 0.29, "isotope": "67Zn", "quadrupole_coupling_size_MHz": 25.8, "highest_NQR_line_MHz": 7.63}, "Zn2": {"Vzz_1e21_V_per_m2": -1.28, "asymmetry": 0.63, "isotope": "67Zn", "quadrupole_coupling_size_MHz": 3.77, "highest_NQR_line_MHz": 1.06}, "Zn3": {"Vzz_1e21_V_per_m2": -4.75, "asymmetry": 0.32, "isotope": "67Zn", "quadrupole_coupling_size_MHz": 14.0, "highest_NQR_line_MHz": 4.12}, "Zn4": {"Vzz_1e21_V_per_m2": -4.38, "asymmetry": 0.97, "isotope": "67Zn", "quadrupole_coupling_size_MHz": 12.9, "highest_NQR_line_MHz": 3.44}}}, "ground_state": {"method": "r²SCAN", "program": "dft", "energy_above_hull_meV_per_atom": 48, "magnetic_order": "none"}, "notes_on_the_results": {"notes": ["Where the asymmetry is near 1, Vzz's sign and axis say little."]}, "run_times": {"this_property": ["r²SCAN single point with electric field gradients, 2 runs (13 atoms): 21 s (450 k-points) and 36 s (900 k-points) on 16 vCPUs (AMD EPYC)."]}}